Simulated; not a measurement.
{"formula": "Cs3AuS", "space_group": "Pnma", "property": "orbital make-up of the electronic states", "method": {"name": "r²SCAN+rVV10, with Löwdin's projections of the states", "program": "our DFT code", "known_error": "In our tests on 61 crystals, our DFT code and VASP agreed within 0.05 eV on a centre and 1 point on a share nine times in ten, but another choice of orbitals often changes a share by 10 to 60% of itself, and typically moves a centre by 0.1 eV, or by 0.3 for an early metal's d and 0.7 for a metal's p."}, "notes": ["Our DFT code projects the states on free atoms' orbitals, made orthogonal by Löwdin's method, and our own script averages over energy, so counts and shares are approximate.", "A shell's centre is the mean energy of the middle 80% of its filled states, over all its element's atoms, and its marks are the means around their 10% and 90% points. Its count includes its share of the bonds, so a formally empty shell has one too.", "Energies are from the valence-band top, and states are counted down to −12 eV, or −17 for Cs 5p and S 3p. A shell may have gaps between its marks, so its centre is a mean and needn't be a level. Weight in a distant band can pull a mark far out, and the centre too.", "The shares of the highest filled and the lowest empty state are means over any states that are degenerate with them. Those within 0.3 eV can differ, since a flatter band nearby can outweigh that state.", "The empty d shell of Cs isn't projected on, so the other atoms' shares take in part of that weight.", "These states are calculated without spin–orbit coupling, which would split Au 5d and Cs 5p.", "The remaining notes are on the crystal's structure and ground state.", "The gap in r²SCAN+rVV10 is typically 20 to 30% too narrow, by our tests."], "caution": "Some of these results are doubtful; see the notes after them.", "values": {"filled_shells": {"Cs 5p": {"electrons_per_atom": 6.0, "centre_eV": -8.43, "lower_mark_eV": -9.0, "upper_mark_eV": -8.0}, "Au 5d": {"electrons_per_atom": 10.0, "centre_eV": -2.57, "lower_mark_eV": -2.7, "upper_mark_eV": -2.5}, "S 3p": {"electrons_per_atom": 5.4, "centre_eV": -0.18, "lower_mark_eV": -0.4, "upper_mark_eV": 0.0}}, "shares_within_0.3_eV_of_the_valence_band_top_percent": {"S 3p": 89, "the rest": 11}, "shares_within_0.3_eV_of_the_conduction_band_bottom_percent": {"S 3p": 4, "the rest": 96}, "shares_of_the_highest_filled_state_percent": {"S 3p": 92, "the rest": 8}, "shares_of_the_lowest_empty_state_percent": {"S 3p": 5, "the rest": 95}}, "structure": {"cell": {"a": 8.674, "b": 5.271, "c": 18.425}, "sites": [["Cs", "4c", 0.0097, 0.25, 0.1007], ["Cs", "4c", 0.1506, 0.25, 0.7185], ["Cs", "4c", 0.3629, 0.25, 0.9517], ["Au", "4c", 0.1311, 0.25, 0.3025], ["S", "4c", 0.2695, 0.25, 0.5514]], "relaxed_in": "r²SCAN+rVV10", "starting_structure": "a calculated one from the Alexandria database"}, "ground_state": {"method": "r²SCAN+rVV10", "program": "our DFT code", "energy_above_hull_meV_per_atom": 53, "magnetic_order": "none"}, "notes_on_the_results": {"notes": ["The highest energy at which Cs 5p holds most of the states is −7.83 eV, and the next band begins 5.05 eV above that.", "The rest of the states lies in shells that aren't named, such as most elements' outer s, or in no orbital, as between the atoms. At the conduction-band bottom it is so large that the named shells are a poor description. Most metals' empty p shells aren't projected on, so their neighbours' counts and shares take in part of that weight."]}, "run_times": {"this_property": ["Our DFT code, r²SCAN+rVV10 single point with density of states (20 atoms, 45 k-points, 231-point k-mesh for the density of states): 94 s on 16 vCPUs (Intel Xeon)."]}}